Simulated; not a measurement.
{"formula": "SnWO4", "space_group": "P2_1/c", "property": "Seebeck coefficient against doping and temperature", "of": {"carriers": "electrons"}, "method": {"name": "Boltzmann equation at a constant relaxation time, on r²SCAN's bands with spin–orbit coupling", "program": "The DFT code and BoltzTraP2 26.3.1", "known_error": "In our only tests with gaps over 1 eV in r²SCAN, on three oxides and TiCoSb, whose gaps reach 2.2 eV, it fell short of all 14 measured coefficients, typically by a third. Our checks add no k-points between the lines that a note describes, so a value can occasionally be off by several times what they show, above all where many bands cross near an edge, as in a supercell."}, "notes": ["Each mass is that of one parabolic band with as many electrons and the same conductivity or Seebeck coefficient.", "The values without an axis are for grains of all orientations side by side. In so low a symmetry the axes are the conductivity's principal ones, which are found anew at each doping and temperature.", "While one sign of carrier conducts, the coefficient depends on how the relaxation time changes with energy, and not on its length. The second set of values has scattering in proportion to the density of states, which in doped crystals missed measurements by more, nearly always falling short, and sometimes had the wrong sign.", "Doping only moves the Fermi level in the static crystal's bands, which is crude at 10²¹ per cm³. Phonon drag and polarons are left out, and whether the crystal can be so doped or so heated isn't calculated.", "The remaining notes are on the crystal's structure and ground state.", "The gap in r²SCAN is typically 20 to 30% too narrow, by our tests."], "caution": "Some of these results are doubtful; see the notes after them.", "values": {"net_doping_per_cm3": [1e+18, 1e+19, 1e+20, 1e+21], "seebeck_coefficient_microvolt_per_K": {"300 K": [-687, -489, -291, -102], "600 K": [-758, -559, -362, -170], "900 K": [-799, -600, -402, -207]}, "seebeck_coefficient_with_scattering_by_density_of_states_microvolt_per_K": {"300 K": [-650, -452, -259, -88], "600 K": [-731, -532, -335, -144], "900 K": [-773, -575, -376, -182]}, "seebeck_coefficient_by_axis_microvolt_per_K": {"best conducting": {"300 K": [-671, -472, -274, -139], "600 K": [-793, -595, -397, -202], "900 K": [-823, -624, -426, -227]}, "second": {"300 K": [-719, -521, -324, -70], "600 K": [-720, -522, -323, -123], "900 K": [-758, -560, -362, -165]}, "third": {"300 K": [null, null, null, null], "600 K": [null, null, null, null], "900 K": [null, null, null, null]}}, "conductivity_over_relaxation_time_1e18_per_ohm_m_s": {"300 K": [0.0073, 0.073, 0.71, 5.6], "600 K": [0.005, 0.05, 0.49, 4.3], "900 K": [0.0039, 0.039, 0.39, 3.5]}, "conductivity_over_relaxation_time_by_axis_1e18_per_ohm_m_s": {"best conducting": {"300 K": [0.01, 0.1, 0.98, 7.5], "600 K": [0.0072, 0.072, 0.72, 7.0], "900 K": [0.0065, 0.065, 0.65, 6.3]}, "second": {"300 K": [0.0079, 0.079, 0.78, 6.8], "600 K": [0.0056, 0.056, 0.54, 4.2], "900 K": [0.0036, 0.036, 0.35, 2.9]}, "third": {"300 K": [null, null, null, null], "600 K": [null, null, null, null], "900 K": [null, null, null, null]}}, "fermi_level_above_the_conduction_band_bottom_eV": {"300 K": [-0.15, -0.09, -0.03, 0.05], "600 K": [-0.36, -0.24, -0.12, 0.02], "900 K": [-0.58, -0.4, -0.22, -0.03]}, "conductivity_mass_in_electron_masses": {"300 K": [3.9, 3.9, 4.0, 5.1], "600 K": [5.6, 5.6, 5.7, 6.5], "900 K": [7.2, 7.2, 7.3, 8.0]}, "seebeck_mass_in_electron_masses": {"300 K": [4.5, 4.5, 4.4, 3.7], "600 K": [3.9, 3.9, 3.9, 3.7], "900 K": [3.5, 3.5, 3.5, 3.4]}, "highest_power_factor_over_relaxation_time_1e10_W_per_m_K2_s": {"300 K": 8.0, "600 K": 12, "900 K": 15}, "doping_at_that_power_factor_per_cm3": {"300 K": 4e+20, "600 K": 9e+20, "900 K": 1e+21}, "seebeck_coefficient_at_that_power_factor_microvolt_per_K": {"300 K": -185, "600 K": -182, "900 K": -207}, "gap_of_these_bands_eV": 2.42}, "structure": {"cell": {"a": 5.467, "b": 4.932, "c": 13.456, "beta": 104.78}, "sites": [["Sn", "4e", 0.1793, 0.2396, 0.1568], ["W", "4e", 0.3775, 0.2427, 0.9253], ["O", "4e", 0.0769, 0.1072, 0.371], ["O", "4e", 0.2753, 0.5471, 0.4927], ["O", "4e", 0.4032, 0.0558, 0.5701], ["O", "4e", 0.4225, 0.0958, 0.8082]], "relaxed_in": "r²SCAN", "starting_structure": "a guess, made by putting other elements into another crystal's structure, and relaxing or resizing it with learned potentials"}, "ground_state": {"method": "r²SCAN", "program": "dft", "energy_above_hull_meV_per_atom": 26, "magnetic_order": "none"}, "notes_on_the_results": {"notes": ["The bands have a gap of 2.42 eV, against a gap of 2.46 eV without spin–orbit coupling.", "The sums count the calculated bands' states within 1.2 eV of the band edges, with BoltzTraP2's limit on the Fermi function's argument (fd._FD_XMAX) set to 60. For the second set, our script finds the mean squared velocity at each energy in bins of 0.005 meV, on up to eight randomly shifted k-meshes.", "BoltzTraP2 interpolated the bands from 2,124 k-points that symmetry leaves distinct, and misses further points near the edges by about 1 meV. The crystal's lattice planes lie up to 13.0 Å apart, so each k-point near a band edge was put on a line of 16 across the zone, at right angles to those planes. As a check, the sums were repeated with lines of half as many, and with a Fourier series that is smoother from one line to the next, each time with other random shifts. That changes the given tables of Seebeck coefficients and conductivities by 5% or less, with a coefficient's size taken as at least 86 μV/K and at most 500. Any that it changes by over 5%, or doesn't give, is null, as is an axis's coefficient wherever its conductivity is. So is any mass or power factor that rests on one, or itself changes by over 10%, or whose best doping isn't settled.", "The highest power factor is sought among the dopings of 10¹⁷ to 10²¹ per cm³ that give the coefficient the carriers' own sign, and leave the Fermi level within 0.5 eV of the gap. At 900 K it is still rising at one of those limits.", "The remaining notes are on the crystal's structure and ground state.", "Another structure of this formula, a measured one (COD 9007595) in space group Pnna, lies 24 meV per atom below the crystal."]}, "run_times": {"this_property": ["r²SCAN+SOC single point with band energies, 3 runs (24 atoms, 32 k-points): from 31 s (bands at 39 k-points) to 59 s (bands at 147 k-points) on 16 vCPUs (AMD EPYC), summing to 2.4 min.", "r²SCAN+SOC single point with band energies, 11 runs (24 atoms, 32 k-points): from 85 s (bands at 172 k-points) to 5.1 min (bands at 173 k-points) on 16 vCPUs (Intel Xeon), summing to 42 min.", "BoltzTraP2, band interpolation and Boltzmann transport, 3 runs (24 atoms, 14 bands): from 15 s (1,068 irreducible k-points) to 38 s (2,124 irreducible k-points) on 4 vCPUs (AMD EPYC), summing to 86 s.", "Together these used 12 vCPU-hours."]}}